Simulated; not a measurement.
{"formula": "PbSO4", "space_group": "Pnma", "property": "band gap", "method": {"name": "HSE06, without phonons or spin–orbit coupling, but for the values that name the coupling", "program": "dft", "known_error": "In our tests on 56 compounds of Tl, Pb or Bi, HSE06 without spin–orbit coupling missed the measured gap by 0.5 eV on average, and was usually too wide."}, "notes": ["HSE06's band edges were sought on its k-mesh, at points where the ground state's bands lie at or near their edges, and where its own levels pointed to a narrower gap. So a place that symmetry doesn't fix is usually taken from those bands, and is only rough.", "The change that spin–orbit coupling makes to the gap is from HSE06 made self-consistent with it.", "In our tests on 16 gaps under 4 eV, HSE06 with the coupling was 0.2 eV narrower than measured on average, and it can be 1 eV narrower in an ionic crystal.", "Coordinates of k are in the reciprocal axes of the conventional cell."], "values": {"band_gap_eV": 5.59, "gap_type": "indirect", "valence_top_at": "near k = (0, 0.22, 0)", "conduction_bottom_at": "zone-boundary point k = (0, 0.5, 0.5)", "least_direct_gap_eV": 5.9, "least_direct_gap_at": "zone-boundary point k = (0, 0.5, 0.5)", "band_gap_with_spin_orbit_eV": 5.06, "least_direct_gap_with_spin_orbit_eV": 5.3}, "structure": {"cell": {"a": 8.456, "b": 5.417, "c": 6.983}, "sites": [["Pb", "4c", 0.1914, 0.25, 0.1696], ["S", "4c", 0.065, 0.25, 0.6822], ["O", "4c", 0.1957, 0.25, 0.5408], ["O", "4c", 0.4087, 0.25, 0.9081], ["O", "8d", 0.0815, 0.0264, 0.806]], "relaxed_in": "r²SCAN", "starting_structure": "a measured one from the Crystallography Open Database"}, "ground_state": {"method": "r²SCAN", "program": "dft", "energy_above_hull_meV_per_atom": 0, "band_gap_eV": 4.69, "band_gap_with_spin_orbit_eV": 4.14, "magnetic_order": "none"}, "run_times": {"this_property": ["HSE06 single point with band energies, 2 runs (24 atoms): 14 s (12 k-points, bands at 2 k-points) and 25 s (24 k-points, bands at 6 k-points) on 16 vCPUs (AMD EPYC).", "HSE06+SOC single point with band energies (24 atoms, 12 k-points, bands at 2 k-points): 43 s on 32 vCPUs (AMD EPYC).", "Together these used 33 vCPU-minutes."]}}